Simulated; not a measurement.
{"formula": "SnGe3S4", "space_group": "Pm", "property": "large polarons", "method": {"name": "r²SCAN+rVV10, by Fröhlich's model and Feynman's solution of it, from the band masses, the Born charges and the vibrations at Γ, with the response to a field in r²SCAN", "program": "dft", "known_error": "In our tests on six simple semiconductors and halides, the electrons' coupling lay within 20% of the value that follows from measurements in five (listed by Devreese, arXiv:cond-mat/0004497) and was half of it in CuCl (whose measured phonon we took from memory), and holes, edges of d or f bands and compounds of Pb, Bi or Po weren't tested."}, "notes": ["Spin–orbit coupling is left out. Where an edge is made of the levels of Sn, other than s levels, it can change that carrier's mass severalfold, and the other values change with the mass.", "Masses are in electron masses, at the polar phonons' energy from each band edge, and α is the Fröhlich coupling. The model leaves out short-range forces, which can trap a carrier whatever its α.", "Here k is in the reciprocal vectors of the cell that is given.", "The remaining notes are on the crystal's structure and ground state.", "The gap in r²SCAN+rVV10 is typically 20 to 30% too narrow, by our tests."], "caution": "Some of these results are doubtful; see the notes after them.", "structure": {"cell": {"a": 4.435, "b": 3.693, "c": 10.702, "beta": 90.09}, "sites": [["Sn", "1a", 0, 0, 0], ["Ge", "1a", 0.2444, 0, 0.5053], ["Ge", "1b", 0.5161, 0.5, 0.2643], ["Ge", "1b", 0.7485, 0.5, 0.7528], ["S", "1a", 0.3933, 0, 0.7275], ["S", "1a", 0.8722, 0, 0.2419], ["S", "1b", 0.4016, 0.5, 0.0423], ["S", "1b", 0.8897, 0.5, 0.5353]], "relaxed_in": "r²SCAN+rVV10", "starting_structure": "a calculated one from the Open Quantum Materials Database"}, "values": {"electron_frohlich_coupling": null, "electron_polaron_binding_meV": null, "electron_polaron_mass_m_e": null, "hole_frohlich_coupling": 0.727, "hole_polaron_binding_meV": 25, "hole_polaron_mass_m_e": 0.86, "mean_longitudinal_polar_phonon_meV": 34}, "ground_state": {"method": "r²SCAN+rVV10", "program": "dft", "energy_above_hull_meV_per_atom": 27, "magnetic_order": "none"}, "notes_on_the_results": {"notes": ["ε∞ is 11.29 and ε₀ is 21.3, and 1/ε∞ − 1/ε₀, as a mean over directions, is 0.0414. The longitudinal polar modes that screen most lie between 27 and 40 meV.", "Electrons, at a point near k = (0.1, 0.5, 0): the conductivity mass is 0.58, and α uses ⟨√m⟩² = 0.53. Summed over the polar modes, α is 0.61, and with a mean phonon of 34 meV the length √(ħ/2mω) is 14.6 Å. The polaron is bound by 20.9 meV, and its mass is 0.65. By direction and band, the masses run from about 0.32 to 0.98 or more, so one mass stands for them only roughly. None of these numbers for the electrons counts as a value, since in r²SCAN+rVV10 another valley, or a flat stretch of the band, lies within 0.05 eV of their edge, and the model leaves that out.", "Holes, at a point near k = (0.41, 0, −0.37): the conductivity mass is 0.74, and α uses ⟨√m⟩² = 0.75. Summed over the polar modes, α is 0.73, and with a mean phonon of 34 meV the length √(ħ/2mω) is 12.2 Å. The polaron is bound by 24.8 meV, and its mass is 0.86. With the band's anisotropy, the coupling adds to the polaron's mass, to first order, as α = 0.85 would in a round band. By direction and band, the masses run from about 0.41 to 2.3 or more, so one mass stands for them only roughly. Another valley at Γ, 0.07 eV further from the gap, is left out.", "Each band within 0.12 eV of an edge is calculated out to 0.4 Å⁻¹ from it, and interpolated smoothly between the calculated directions. The conductivity mass is from the carriers' mean squared speed in those bands, by Boltzmann's weights. Their kT is set to two fifths of the phonons' energy, so that a parabolic band's current would be carried at that energy.", "For the coupling and the range of masses, a band is taken as a parabola in each direction, which understates α and the polaron's mass where it flattens further out. Where it doesn't reach the phonons' energy, the parabola is fitted where it comes nearest to that, and is rough. In the coupling, a split-off band counts by its Boltzmann factor at 300 K, or is left out if it's over 0.04 eV away and flat in some direction. A polaron's mass is the conductivity mass times the factor that Feynman's whole solution gives for the ellipsoid that best fits its band.", "With so narrow a calculated gap, ε∞ and a light band's mass can be far off, and the polarons' values with them."]}, "run_times": {"this_property": ["r²SCAN+rVV10 finite-difference Γ-point phonons with their ground state (8 atoms, 120 k-points): 3.9 min on 16 vCPUs (Intel Xeon).", "r²SCAN DFPT permittivity and Born charges with their ground state (8 atoms, 120 k-points, 490-point k-mesh for the density and further k-points of its own for the field's response): 66 s on 16 vCPUs (AMD EPYC).", "r²SCAN+rVV10 single point with band energies, 2 runs (8 atoms, 60 k-points, bands at 196 k-points): 5 to 11 s each on 16 vCPUs.", "r²SCAN+rVV10 single point with band energies, 2 runs (8 atoms, 60 k-points, bands at 5 k-points): 10 to 11 s each on 4 vCPUs (Intel Xeon).", "Together these used 85 vCPU-minutes."]}}